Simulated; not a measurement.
{"formula": "RhSn2", "space_group": "I4/mcm", "property": "relaxed structure and ground state", "method": {"name": "MS2", "program": "VASP 6.6.1", "in_general": "The crystal is relaxed with density functional theory in VASP, a plane-wave PAW code, using MS2, a meta-GGA functional, with spin. DFT starts from a learned potential's guess (PET-MAD or PET-OMat) where that lies near the starting structure, and from the starting structure too where the guess goes far. A few collinear magnetic orders are tried wherever a moment survives, and the relaxation keeps the starting symmetry unless such an order lowers it. All this is at 0 K, for perfectly ordered crystals, without zero-point energy, spin–orbit coupling, a Hubbard U or long-range dispersion forces. VASP gives the energies, forces and stresses, and our own optimiser moves the atoms and the cell, with the stress corrected for the finite cutoff. In our tests, runs on one structure settled in states up to 0.17 eV per atom apart, and volumes were up to 8% too small."}, "structure": {"cell": {"a": 6.415, "c": 5.637}, "sites": [["Rh", "4a", 0, 0, 0.25], ["Sn", "8h", 0.1625, 0.6625, 0]], "relaxed_in": "MS2", "starting_structure": "a measured one from the Crystallography Open Database", "before_relaxation": {"space_group": "I4/mcm", "cell": {"a": 6.41, "c": 5.656}, "sites": [["Rh", "4a", 0, 0, 0.25], ["Sn", "8h", 0.1605, 0.6605, 0]]}}, "values": {"volume_Å3_per_atom": 19.33, "density_g_per_cm3": 9.74, "formation_energy_eV_per_atom": -0.467, "band_gap_eV": 0.0, "magnetic_order": "none"}, "measured": ["Measured at an unlisted temperature: a = 6.410 Å and c = 5.656 Å (Havinga et al., Journal of the Less-Common Metals 27, 169, 1972; COD 1523795). The relaxed volume is 0.2% smaller. In the measured cell, the relaxed fractional coordinates put every atom within 0.02 Å of its measured place."], "notes_on_the_results": {"notes": ["Relaxed RhSn₂: space group I4/mcm, 6 atoms in the primitive cell, 19.33 Å³ per atom, 9.74 g/cm³", "Neighbours: Rh has 8 Sn at 2.79 Å and 2 Rh at 2.82 Å. Sn has 4 Rh at 2.79 Å and 11 Sn at 2.95 to 3.51 Å.", "Formation energy: −0.467 eV per atom, from fcc Rh (space group Fm-3m) and white Sn (space group I4_1/amd; MS2 puts this form 43 meV per atom lower than grey Sn).", "Magnetism: no moments. No lower state came from starting with parallel spins.", "Band gap (MS2): none, so it is a metal. The density of states at the Fermi level, averaged over about 0.1 eV, is 0.40 per eV per atom."]}, "run_times": {"this_calculation": ["VASP, MS2 single point, 4 runs (6 atoms): from 1.9 min (45 k-points, spin-polarised, light settings) to 6.3 min (360 k-points) on 4 vCPUs, summing to 15 min.", "The learned potential PET-OMat, finite-difference Hessian to precondition DFT's relaxation, 2 runs (6 atoms): 7 to 8 s each on 4 vCPUs.", "VASP, MS2 relaxation, 2 runs (6 atoms): 4.0 min (192 k-points, 4 steps) and 4.4 min (360 k-points, 3 steps) on 16 vCPUs (AMD EPYC).", "VASP, MS2 single point with band energies (6 atoms, 360 k-points, bands at 94 k-points): 5.9 min on 16 vCPUs (AMD EPYC).", "Together these used 4.8 vCPU-hours."]}}